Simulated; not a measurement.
{"formula": "Ir2AuBe3", "space_group": "P4/mmm", "property": "Mössbauer parameters", "of": {"nucleus": "197Au"}, "method": {"name": "r²SCAN", "program": "dft", "known_error": "Those of linear gold(I) were 11 to 38% too small, and those of square-planar gold(III) up to 1.9 mm/s off, most of all where the measured one is near zero."}, "notes": ["Spin–orbit coupling is left out, which can move the gradients at and beside Ir and Au. In our tests it moved some heavy elements' by next to nothing, and Bi's in Bi₂Se₃ by over half."], "values": {"sites": {"Au": {"isomer_shift_mm_per_s": null, "quadrupole_splitting_mm_per_s": -2.46, "Vzz_1e21_V_per_m2": -23.2, "asymmetry": 0, "Vzz_axis": "along c (towards a neighbouring Ir)"}}}, "structure": {"cell": {"a": 2.859, "c": 8.417}, "sites": [["Ir", "2g", 0, 0, 0.3355], ["Au", "1a", 0, 0, 0], ["Be", "1d", 0.5, 0.5, 0.5], ["Be", "2h", 0.5, 0.5, 0.2011]], "relaxed_in": "r²SCAN", "starting_structure": "a calculated one from the Alexandria database"}, "ground_state": {"method": "r²SCAN", "program": "dft", "energy_above_hull_meV_per_atom": 0, "magnetic_order": "none"}, "notes_on_the_results": {"notes": ["The parameters are for atoms at rest. Velocities are for the γ ray of 77.3 keV. The splitting has the sign of eQVzz, for the ground level's tabulated quadrupole moment Q of +547 mb (Stone, IAEA, INDC(NDS)-0833, 2021).", "At Au the isomer shift comes out as +2.08 mm/s.", "By Löwdin's projections in the DFT code, Au's d orbitals hold 9.53 electrons, and dxy + dx²−y² − (dxz + dyz)/2 − dz² is +0.06, with z along the axis of Vzz. These counts move charge from anions to cations, so they compare only between sites with like neighbours, and to about 0.03 electron. A positive imbalance makes Vzz more positive, but uneven p orbitals, which aren't counted, often outweigh it.", "The isomer shift is against a source in Pt, from the density at the nucleus by a straight line that is fitted to the measured shifts of 12 sites. It misses those by nearly a fifth of their range, so the shift isn't given as a value."]}, "run_times": {"this_property": ["r²SCAN single point with electric field gradients (6 atoms, 5,488 k-points): 36 s on 4 vCPUs (Intel Xeon).", "r²SCAN single point with electric field gradients on a coarser k-mesh as a check (6 atoms, 2,560 k-points): 13 s on 4 vCPUs (Intel Xeon).", "r²SCAN single point (6 atoms, 1,152 k-points): 13 s on 4 vCPUs (Intel Xeon).", "Together these used 4.1 vCPU-minutes."]}}